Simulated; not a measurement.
{"formula": "Gd8CrTe13Cl", "space_group": "Cmc2_1", "property": "magnetic ground state among collinear orders", "method": {"name": "r²SCAN+rVV10", "program": "dft", "known_error": "On metals of V to Ni other than oxides and halides in our tests, it told rightly whether a magnet has a net moment or is an antiferromagnet in 82 of 96, made strong magnets' net moments 14% too large on average, and gave moments to 13 of 22 that have no magnetic order. Its competing phases and elements may have used any of our builds. Put on one zero, their energies agreed within 0.13 meV per atom in nine of ten, but about one magnetic run in fifty ended in another state."}, "notes": ["The moments are spins alone, and a site's is that within a sphere whose radius is about 0.4 of its atom's shortest bond.", "A label such as Gd1 counts that element's sites, in the structure's order.", "The values with spin–orbit coupling rest on a further run, with no atom moved and the spins started along c. All the others leave it out.", "Plain r²SCAN's moments in the antiferromagnetic metals that we tested were about right where the measured ones are large, but 1 to 2 μB too high where those are about 2 μB or less. Plain r²SCAN also gives moments, small or large, to many metals that have no magnetic order."], "caution": "Some of these results are doubtful; see the notes after them.", "values": {"magnetic_order": "antiferromagnetic", "kind_of_order_is_decided_in_this_method": false, "net_moment_μB_per_formula_unit": 0.0, "site_moments_μB": {"Gd1": [7.06, -7.06], "Gd2": [7.06, -7.06], "Gd3": [7.04, -7.04], "Gd4": [7.06, -7.06], "Gd5": [7.06, -7.06], "Gd6": [7.04, -7.04], "Gd7": [7.06, -7.06], "Gd8": [7.0, -7.0], "Cr": [3.1, -3.1], "Te4": [0.09, -0.09], "Te5": [0.08, -0.08], "Te6": [0.08, -0.08], "Te9": [0.08, -0.08]}, "with_spin_orbit": {"sizes_of_spin_moments_μB": {"Gd": 7.02, "Cr": 3.1}}, "without_it_on_the_same_k_points": {"sizes_of_spin_moments_μB": {"Gd": 7.05, "Cr": 3.1}}, "list_of_orders": [{"order": "the ground state's order (spins opposed in none of the Cr–Cr pairs at 4.20 Å, all of the Gd4–Gd6 pairs at 4.24 Å, all of the Gd6–Gd7 pairs at 4.29 Å, all of the Gd2–Gd3 pairs at 4.34 Å, all of the Gd1–Gd2 pairs at 4.38 Å and all of the Gd1–Gd3 pairs at 4.53 Å)", "energy_meV_per_magnetic_atom": -4.1}, {"order": "spins opposed in none of the Cr–Cr pairs at 4.20 Å, all of the Gd4–Gd6 pairs at 4.24 Å, all of the Gd6–Gd7 pairs at 4.29 Å, all of the Gd2–Gd3 pairs at 4.34 Å, none of the Gd1–Gd2 pairs at 4.38 Å and all of the Gd1–Gd3 pairs at 4.53 Å", "energy_meV_per_magnetic_atom": -3.7}, {"order": "spins opposed in none of the Cr–Cr pairs at 4.20 Å, all of the Gd4–Gd6 pairs at 4.24 Å, all of the Gd6–Gd7 pairs at 4.29 Å, all of the Gd2–Gd3 pairs at 4.34 Å, all of the Gd1–Gd2 pairs at 4.38 Å and none of the Gd1–Gd3 pairs at 4.53 Å", "energy_meV_per_magnetic_atom": -3.6}, {"order": "parallel spins", "energy_meV_per_magnetic_atom": 0}, {"order": "Cr opposed to Gd", "energy_meV_per_magnetic_atom": 1.6}, {"order": "spins opposed in all of the Cr–Cr pairs at 4.20 Å, none of the Gd4–Gd6 pairs at 4.24 Å, none of the Gd6–Gd7 pairs at 4.29 Å, all of the Gd2–Gd3 pairs at 4.34 Å, none of the Gd1–Gd2 pairs at 4.38 Å and none of the Gd1–Gd3 pairs at 4.53 Å", "energy_meV_per_magnetic_atom": 4.2}]}, "structure": {"cell": {"a": 4.202, "b": 26.545, "c": 23.813}, "sites": [["Gd", "4a", 0, 0.0183, 0], ["Gd", "4a", 0, 0.0524, 0.3336], ["Gd", "4a", 0, 0.1074, 0.1621], ["Gd", "4a", 0, 0.1479, 0.4953], ["Gd", "4a", 0, 0.275, 0.1826], ["Gd", "4a", 0, 0.307, 0.5097], ["Gd", "4a", 0, 0.368, 0.3427], ["Gd", "4a", 0, 0.4406, 0.1747], ["Cr", "4a", 0, 0.2911, 0.8369], ["Te", "4a", 0, 0.0624, 0.7771], ["Te", "4a", 0, 0.1309, 0.9407], ["Te", "4a", 0, 0.1438, 0.6366], ["Te", "4a", 0, 0.1733, 0.2733], ["Te", "4a", 0, 0.2027, 0.7799], ["Te", "4a", 0, 0.2437, 0.4011], ["Te", "4a", 0, 0.2745, 0.0426], ["Te", "4a", 0, 0.3044, 0.6426], ["Te", "4a", 0, 0.3771, 0.8971], ["Te", "4a", 0, 0.4144, 0.5631], ["Te", "4a", 0, 0.4342, 0.0371], ["Te", "4a", 0, 0.4494, 0.7363], ["Te", "4a", 0, 0.4819, 0.3993], ["Cl", "4a", 0, 0.0007, 0.6313]], "relaxed_in": "r²SCAN+rVV10", "starting_structure": "a measured one from the Crystallography Open Database"}, "ground_state": {"method": "r²SCAN+rVV10", "program": "dft", "energy_above_hull_meV_per_atom": 0}, "notes_on_the_results": {"notes": ["By their coarse meshes of k-points, the list's energies can be several meV off.", "The magnetic order is undecided, since the lowest states are too close to rank with confidence. One of them has a net moment of 17.0 μB per formula unit, and the values are for another. Cr spins are parallel out to 8.40 Å, and opposed in all of the Cr–Cr pairs at 12.29 Å and in none at 12.61 Å. Gd spins are parallel out to 4.20 Å, and opposed in all of the Gd4–Gd6 pairs at 4.24 Å and in all of the Gd6–Gd7 pairs at 4.29 Å.", "This is the lowest state found from 54 collinear starts. The list's distances and energies, per Gd or Cr atom, are from rougher runs with fewer k-points, on the structure relaxed from parallel spins. With the full k-points, and relaxed only where that promised a gain, this state lies 4.1 meV per Gd or Cr atom below parallel spins. Relaxing this order promised next to no gain, so its structure is the one to which the parallel start relaxed. The list leaves out further states, from −3.5 up.", "The ground state's bands, in r²SCAN+rVV10, touch or overlap only slightly, and that functional can close a real gap."]}}